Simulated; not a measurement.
{"formula": "NiPd3", "space_group": "Pmm2", "property": "Bader charges", "method": {"name": "r²SCAN, with Bader's analysis of the density", "program": "our DFT code", "known_error": "In our tests on over 100 crystals, our DFT code's and VASP's mean charges of an element differed by 0.01 e in the median, and by about 0.3 e at most, in perchlorates, where our DFT code's match a calculation with all the electrons."}, "notes": ["Sites are numbered by element in the order of the structure's list, and are given only where an element's atoms differ by 0.05 e or more.", "A Bader charge is not an oxidation state: in a salt it's usually smaller, and in an alloy it also counts how the atoms share the space.", "Our own script averages the atoms' charges, and gives any maximum of the density on a bond between two like atoms of a non-metal or metalloid to those atoms.", "Electrons between the atoms, as in an electride, count as an atom's unless the density has a maximum there.", "The remaining notes are on the crystal's structure and ground state.", "r²SCAN can give a metal moments that are too large, or that the real one lacks, and can choose the wrong order."], "structure": {"cell": {"a": 2.723, "b": 4.486, "c": 4.649}, "sites": [["Ni", "1a", 0, 0, 0], ["Pd", "1b", 0, 0.5, 0.3266], ["Pd", "1c", 0.5, 0, 0.4928], ["Pd", "1d", 0.5, 0.5, 0.8326]], "relaxed_in": "r²SCAN", "starting_structure": "a calculated one from the Alexandria database"}, "values": {"mean_charges_e": {"Ni": 0.37, "Pd": -0.12}, "charges_of_unlike_sites_e": {"Pd1": -0.08, "Pd2": -0.15, "Pd3": -0.13}, "mean_basin_volumes_Å3": {"Ni": 11.5, "Pd": 15.1}}, "ground_state": {"method": "r²SCAN", "program": "our DFT code", "energy_above_hull_meV_per_atom": 76, "magnetic_order": "ferromagnetic"}, "notes_on_the_results": {"notes": ["The remaining notes are on the crystal's structure and ground state.", "The crystal lies 76 meV per atom above another structure of this formula, one built by analogy with a form of NiPdPt₂, in space group P4/mmm."]}, "run_times": {"this_property": ["Our DFT code, r²SCAN single point with Bader charges (4 atoms, 3,584 k-points, spin-polarised): 37 s on 16 vCPUs (Intel Xeon)."]}}